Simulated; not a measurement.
{"material": "amorphous Ga₀.₇Si₀.₃O₁.₆₅ on GaN", "family": "amorphous insulators on GaN and silicon carbide", "design": {"channel": "GaN", "host": "Ga", "guest": "Si", "share": 0.3, "nitrogen": 0}, "what": "one periodic stack of amorphous Ga₀.₇Si₀.₃O₁.₆₅ and GaN(0001), with two interfaces", "formula": "Ga154H18N120O88Si14", "method": "Quenched from the melt with the learned potential PET-MAD, and partly relaxed in r²SCAN with the channel's inner planes held. The barriers use this stack's line-up, HSE06 edges for the channel, and dielectric-dependent PBE0 edges for the vibrating glass. The channel is two mirrored halves, whose backs are capped with hydrogen and face each other across a gap.", "check_against_measurements": {"summary": "Barriers for holes were compared with 18 photoemission values from three groups, mostly of simple oxides on GaN. A change of insulator within one group's values was 0.63 eV off, against 1.03 eV for predicting no change, but among the metal oxides alone it was hardly better than predicting no change. Barriers for electrons failed the same check (1.6 eV off, no better than no change), and oxynitrides, the interface's own dipole and the other properties are unchecked.", "properties": {"barrier for holes": {"bar": "missed, with an error in a change of 0.63 eV, where 0.5 was allowed and predicting no change gives 1.03", "least_change_taken_as_resolved": "0.65 eV"}}, "failed": {"barrier for electrons": "an error in a change of 1.63 eV, against a bar of 0.50 and 1.60 for predicting no change"}}, "known_limit": "Against 12 measured cases on GaN and SiC, ten of this method's conduction edges were within about 0.8 eV, as often high as low. MgO's was about 3 eV too low, and that of an oxide of Al and Ti 1.5 eV too high. So a change in the barrier for electrons between insulators was no better than predicting none.", "caveats": ["By our own rule, a cell is partly crystallised if its cations' strongest Bragg peak is over half a perfect crystal's. Glassy ones have 0.15 to 0.4 of it, and some lie between.", "The hybrid's gaps of these glasses can miss those of real films by about 2 eV either way. Silica's is 9.9 eV against a measured 8.9 (Afanas'ev and Stesmans, 2000), and MgO's barriers on GaN are 2.3 eV for holes and 0.1 for electrons, against a measured 1.2 and 2.8 (Supardan and colleagues, 2019)."], "against_photoemission": "This very pair wasn't compared. In the check's Ga₂O₃ on GaN, the insulator's conduction edge over the channel's valence edge is 0.38 eV below one group's measured value, and the barrier for holes is within 0.1 eV of one group's measured value. This design may miss by another amount.", "quench_ps": 13.8, "partly_crystallised": false, "strongest_bragg_peak_of_the_cations": 0.215, "barriers_ev": {"electrons": 1.429, "holes": 1.449}, "r2scan_gap_at_one_k_point_ev": 1.925, "largest_force_left_ev_angstrom": 0.055, "structure_from_learned_potential": {"lattice_angstrom": [[9.567, 5.524, 0.0], [-9.567, 5.524, 0.0], [0.0, 0.0, 47.812]], "sites_fractional": [["Ga", 0.9957, 0.492, 0.5866], ["Ga", 0.1655, 0.8384, 0.5876], ["Ga", 0.9968, 0.9981, 0.5845], ["Ga", 0.1645, 0.3265, 0.5861], ["Ga", 0.3354, 0.6668, 0.5876], ["Ga", 0.3338, 0.1701, 0.5849], ["Ga", 0.5012, 0.4981, 0.5865], ["Ga", 0.6624, 0.8266, 0.5868], ["Ga", 0.4937, 0.9941, 0.5868], ["Ga", 0.6723, 0.3284, 0.5878], ["Ga", 0.8346, 0.6587, 0.586], ["Ga", 0.8295, 0.1571, 0.585], ["N", 0.1658, 0.6662, 0.5765], ["N", 0.3306, 0.0015, 0.573], ["N", 0.166, 0.1657, 0.5718], ["N", 0.3334, 0.4981, 0.574], ["N", 0.4971, 0.8291, 0.573], ["N", 0.5081, 0.3359, 0.5739], ["N", 0.6678, 0.6613, 0.5737], ["N", 0.8259, 0.9904, 0.5723], ["N", 0.6605, 0.1581, 0.5731], ["N", 0.8344, 0.493, 0.5721], ["N", 0.9983, 0.8293, 0.5731], ["N", 0.0006, 0.3283, 0.5727], ["Ga", 0.1665, 0.6667, 0.5335], ["Ga", 0.3332, 0.0002, 0.5324], ["Ga", 0.1667, 0.167, 0.5317], ["Ga", 0.3334, 0.4998, 0.5327], ["Ga", 0.4999, 0.8331, 0.5325], ["Ga", 0.5022, 0.3343, 0.5327], ["Ga", 0.6671, 0.6661, 0.5327], ["Ga", 0.8319, 0.9986, 0.532], ["Ga", 0.6653, 0.1656, 0.5326], ["Ga", 0.8332, 0.4986, 0.5321], ["Ga", 0.0, 0.8327, 0.5324], ["Ga", 0.0003, 0.3327, 0.5322], ["N", 0.0, 0.5, 0.5191], ["N", 0.1667, 0.8333, 0.5191], ["N", 0.0, 0.0, 0.5191], ["N", 0.1667, 0.3333, 0.5191], ["N", 0.3333, 0.6667, 0.5191], ["N", 0.3333, 0.1667, 0.5191], ["N", 0.5, 0.5, 0.5191], ["N", 0.6667, 0.8333, 0.5191], ["N", 0.5, 0.0, 0.5191], ["N", 0.6667, 0.3333, 0.5191], ["N", 0.8333, 0.6667, 0.5191], ["N", 0.8333, 0.1667, 0.5191], ["Ga", 0.0, 0.5, 0.4782], ["Ga", 0.1667, 0.8333, 0.4782], ["Ga", 0.0, 0.0, 0.4782], ["Ga", 0.1667, 0.3333, 0.4782], ["Ga", 0.3333, 0.6667, 0.4782], ["Ga", 0.3333, 0.1667, 0.4782], ["Ga", 0.5, 0.5, 0.4782], ["Ga", 0.6667, 0.8333, 0.4782], ["Ga", 0.5, 0.0, 0.4782], ["Ga", 0.6667, 0.3333, 0.4782], ["Ga", 0.8333, 0.6667, 0.4782], ["Ga", 0.8333, 0.1667, 0.4782], ["N", 0.1667, 0.6667, 0.4648], ["N", 0.3333, 1.0, 0.4648], ["N", 0.1667, 0.1667, 0.4648], ["N", 0.3333, 0.5, 0.4648], ["N", 0.5, 0.8333, 0.4648], ["N", 0.5, 0.3333, 0.4648], ["N", 0.6667, 0.6667, 0.4648], ["N", 0.8333, 1.0, 0.4648], ["N", 0.6667, 0.1667, 0.4648], ["N", 0.8333, 0.5, 0.4648], ["N", 0.0, 0.8333, 0.4648], ["N", 1.0, 0.3333, 0.4648], ["Ga", 0.1667, 0.6667, 0.4239], ["Ga", 0.3333, 1.0, 0.4239], ["Ga", 0.1667, 0.1667, 0.4239], ["Ga", 0.3333, 0.5, 0.4239], ["Ga", 0.5, 0.8333, 0.4239], ["Ga", 0.5, 0.3333, 0.4239], ["Ga", 0.6667, 0.6667, 0.4239], ["Ga", 0.8333, 1.0, 0.4239], ["Ga", 0.6667, 0.1667, 0.4239], ["Ga", 0.8333, 0.5, 0.4239], ["Ga", 0.0, 0.8333, 0.4239], ["Ga", 1.0, 0.3333, 0.4239], ["N", 0.0, 0.5, 0.4105], ["N", 0.1667, 0.8333, 0.4105], ["N", 0.0, 0.0, 0.4105], ["N", 0.1667, 0.3333, 0.4105], ["N", 0.3333, 0.6667, 0.4105], ["N", 0.3333, 0.1667, 0.4105], ["N", 0.5, 0.5, 0.4105], ["N", 0.6667, 0.8333, 0.4105], ["N", 0.5, 0.0, 0.4105], ["N", 0.6667, 0.3333, 0.4105], ["N", 0.8333, 0.6667, 0.4105], ["N", 0.8333, 0.1667, 0.4105], ["Ga", 0.0, 0.5, 0.3696], ["Ga", 0.1667, 0.8333, 0.3696], ["Ga", 0.0, 0.0, 0.3696], ["Ga", 0.1667, 0.3333, 0.3696], ["Ga", 0.3333, 0.6667, 0.3696], ["Ga", 0.3333, 0.1667, 0.3696], ["Ga", 0.5, 0.5, 0.3696], ["Ga", 0.6667, 0.8333, 0.3696], ["Ga", 0.5, 0.0, 0.3696], ["Ga", 0.6667, 0.3333, 0.3696], ["Ga", 0.8333, 0.6667, 0.3696], ["Ga", 0.8333, 0.1667, 0.3696], ["N", 0.1667, 0.6667, 0.3562], ["N", 0.3333, 1.0, 0.3562], ["N", 0.1667, 0.1667, 0.3562], ["N", 0.3333, 0.5, 0.3562], ["N", 0.5, 0.8333, 0.3562], ["N", 0.5, 0.3333, 0.3562], ["N", 0.6667, 0.6667, 0.3562], ["N", 0.8333, 1.0, 0.3562], ["N", 0.6667, 0.1667, 0.3562], ["N", 0.8333, 0.5, 0.3562], ["N", 0.0, 0.8333, 0.3562], ["N", 1.0, 0.3333, 0.3562], ["H", 0.3333, 1.0, 0.3348], ["H", 0.1667, 0.1667, 0.3348], ["H", 0.3333, 0.5, 0.3348], ["H", 0.5, 0.8333, 0.3348], ["H", 0.6667, 0.6667, 0.3348], ["H", 0.6667, 0.1667, 0.3348], ["H", 0.8333, 0.5, 0.3348], ["H", 0.0, 0.8333, 0.3348], ["H", 1.0, 0.3333, 0.3348], ["Ga", 0.9976, 0.4984, 0.9995], ["Ga", 0.1622, 0.835, 0.0004], ["Ga", 0.9994, 0.9979, 0.0014], ["Ga", 0.1634, 0.3332, 0.998], ["Ga", 0.3346, 0.668, 0.0005], ["Ga", 0.3318, 0.1708, 0.999], ["Ga", 0.4989, 0.5009, 0.0016], ["Ga", 0.6669, 0.8346, 0.0037], ["Ga", 0.4954, 0.9994, 0.998], ["Ga", 0.6619, 0.3356, 0.9971], ["Ga", 0.8335, 0.6666, 0.0007], ["Ga", 0.8319, 0.1656, 0.0009], ["N", 0.1652, 0.6673, 0.0124], ["N", 0.3303, 0.0024, 0.0128], ["N", 0.1652, 0.1688, 0.0129], ["N", 0.3289, 0.4983, 0.0132], ["N", 0.4991, 0.8372, 0.0142], ["N", 0.4977, 0.3329, 0.0135], ["N", 0.6672, 0.6667, 0.0147], ["N", 0.8345, 0.002, 0.0147], ["N", 0.6634, 0.168, 0.0113], ["N", 0.8302, 0.4955, 0.0131], ["N", 0.9971, 0.8319, 0.0148], ["N", 0.999, 0.3337, 0.013], ["Ga", 0.1663, 0.6667, 0.0538], ["Ga", 0.3332, 0.0006, 0.0537], ["Ga", 0.1672, 0.1676, 0.0539], ["Ga", 0.3323, 0.4993, 0.0541], ["Ga", 0.4995, 0.8345, 0.0546], ["Ga", 0.5, 0.3328, 0.0541], ["Ga", 0.6672, 0.6663, 0.055], ["Ga", 0.8342, 0.0007, 0.055], ["Ga", 0.6657, 0.1671, 0.0532], ["Ga", 0.8325, 0.4985, 0.0538], ["Ga", 0.9996, 0.8329, 0.0549], ["Ga", 0.0006, 0.3337, 0.0539], ["N", 0.0, 0.5, 0.0677], ["N", 0.1667, 0.8333, 0.0677], ["N", 0.0, 0.0, 0.0677], ["N", 0.1667, 0.3333, 0.0677], ["N", 0.3333, 0.6667, 0.0677], ["N", 0.3333, 0.1667, 0.0677], ["N", 0.5, 0.5, 0.0677], ["N", 0.6667, 0.8333, 0.0677], ["N", 0.5, 0.0, 0.0677], ["N", 0.6667, 0.3333, 0.0677], ["N", 0.8333, 0.6667, 0.0677], ["N", 0.8333, 0.1667, 0.0677], ["Ga", 0.0, 0.5, 0.1086], ["Ga", 0.1667, 0.8333, 0.1086], ["Ga", 0.0, 0.0, 0.1086], ["Ga", 0.1667, 0.3333, 0.1086], ["Ga", 0.3333, 0.6667, 0.1086], ["Ga", 0.3333, 0.1667, 0.1086], ["Ga", 0.5, 0.5, 0.1086], ["Ga", 0.6667, 0.8333, 0.1086], ["Ga", 0.5, 0.0, 0.1086], ["Ga", 0.6667, 0.3333, 0.1086], ["Ga", 0.8333, 0.6667, 0.1086], ["Ga", 0.8333, 0.1667, 0.1086], ["N", 0.1667, 0.6667, 0.122], ["N", 0.3333, 1.0, 0.122], ["N", 0.1667, 0.1667, 0.122], ["N", 0.3333, 0.5, 0.122], ["N", 0.5, 0.8333, 0.122], ["N", 0.5, 0.3333, 0.122], ["N", 0.6667, 0.6667, 0.122], ["N", 0.8333, 1.0, 0.122], ["N", 0.6667, 0.1667, 0.122], ["N", 0.8333, 0.5, 0.122], ["N", 0.0, 0.8333, 0.122], ["N", 1.0, 0.3333, 0.122], ["Ga", 0.1667, 0.6667, 0.163], ["Ga", 0.3333, 1.0, 0.163], ["Ga", 0.1667, 0.1667, 0.163], ["Ga", 0.3333, 0.5, 0.163], ["Ga", 0.5, 0.8333, 0.163], ["Ga", 0.5, 0.3333, 0.163], ["Ga", 0.6667, 0.6667, 0.163], ["Ga", 0.8333, 1.0, 0.163], ["Ga", 0.6667, 0.1667, 0.163], ["Ga", 0.8333, 0.5, 0.163], ["Ga", 0.0, 0.8333, 0.163], ["Ga", 1.0, 0.3333, 0.163], ["N", 0.0, 0.5, 0.1764], ["N", 0.1667, 0.8333, 0.1764], ["N", 0.0, 0.0, 0.1764], ["N", 0.1667, 0.3333, 0.1764], ["N", 0.3333, 0.6667, 0.1764], ["N", 0.3333, 0.1667, 0.1764], ["N", 0.5, 0.5, 0.1764], ["N", 0.6667, 0.8333, 0.1764], ["N", 0.5, 0.0, 0.1764], ["N", 0.6667, 0.3333, 0.1764], ["N", 0.8333, 0.6667, 0.1764], ["N", 0.8333, 0.1667, 0.1764], ["Ga", 0.0, 0.5, 0.2173], ["Ga", 0.1667, 0.8333, 0.2173], ["Ga", 0.0, 0.0, 0.2173], ["Ga", 0.1667, 0.3333, 0.2173], ["Ga", 0.3333, 0.6667, 0.2173], ["Ga", 0.3333, 0.1667, 0.2173], ["Ga", 0.5, 0.5, 0.2173], ["Ga", 0.6667, 0.8333, 0.2173], ["Ga", 0.5, 0.0, 0.2173], ["Ga", 0.6667, 0.3333, 0.2173], ["Ga", 0.8333, 0.6667, 0.2173], ["Ga", 0.8333, 0.1667, 0.2173], ["N", 0.1667, 0.6667, 0.2307], ["N", 0.3333, 1.0, 0.2307], ["N", 0.1667, 0.1667, 0.2307], ["N", 0.3333, 0.5, 0.2307], ["N", 0.5, 0.8333, 0.2307], ["N", 0.5, 0.3333, 0.2307], ["N", 0.6667, 0.6667, 0.2307], ["N", 0.8333, 1.0, 0.2307], ["N", 0.6667, 0.1667, 0.2307], ["N", 0.8333, 0.5, 0.2307], ["N", 0.0, 0.8333, 0.2307], ["N", 1.0, 0.3333, 0.2307], ["H", 0.3333, 1.0, 0.252], ["H", 0.1667, 0.1667, 0.252], ["H", 0.3333, 0.5, 0.252], ["H", 0.5, 0.8333, 0.252], ["H", 0.6667, 0.6667, 0.252], ["H", 0.6667, 0.1667, 0.252], ["H", 0.8333, 0.5, 0.252], ["H", 0.0, 0.8333, 0.252], ["H", 1.0, 0.3333, 0.252], ["O", 0.8181, 0.956, 0.9109], ["O", 0.7081, 0.5089, 0.6698], ["O", 0.3194, 0.3013, 0.6723], ["O", 0.5317, 0.9861, 0.7117], ["Ga", 0.1393, 0.3061, 0.7489], ["O", 0.6173, 0.6435, 0.8212], ["Si", 0.8347, 0.294, 0.6371], ["O", 0.0021, 0.4906, 0.9599], ["O", 0.0101, 0.0609, 0.8616], ["O", 0.6107, 0.7704, 0.6229], ["Ga", 0.0915, 0.4418, 0.8246], ["O", 0.4473, 0.3014, 0.9098], ["O", 0.3832, 0.904, 0.8691], ["O", 0.8717, 0.6735, 0.7155], ["Ga", 0.2554, 0.7735, 0.8423], ["Si", 0.4877, 0.6569, 0.6415], ["Ga", 0.7028, 0.5103, 0.7076], ["O", 0.5033, 0.7717, 0.7374], ["Ga", 0.6817, 0.524, 0.9435], ["O", 0.1719, 0.8835, 0.627], ["O", 0.8434, 0.6438, 0.963], ["O", 0.5153, 0.5224, 0.9637], ["Ga", 0.4312, 0.4419, 0.7467], ["O", 0.875, 0.106, 0.8057], ["O", 0.0408, 0.8732, 0.9057], ["Ga", 0.3053, 0.6648, 0.7471], ["O", 0.3448, 0.2205, 0.6214], ["Ga", 0.2781, 0.307, 0.9332], ["O", 0.8851, 0.5799, 0.9141], ["O", 0.7052, 0.4694, 0.8141], ["O", 0.6478, 0.1728, 0.8203], ["O", 0.9492, 0.5792, 0.7628], ["Ga", 0.5334, 0.6883, 0.9472], ["O", 0.0873, 0.001, 0.6799], ["O", 0.2808, 0.8108, 0.6696], ["O", 0.1086, 0.7632, 0.8648], ["O", 0.634, 0.1862, 0.9157], ["Si", 0.6561, 0.5622, 0.7967], ["O", 0.5079, 0.8045, 0.9182], ["O", 0.9985, 0.0223, 0.6212], ["O", 0.992, 0.9821, 0.9627], ["Ga", 0.8389, 0.9897, 0.9491], ["Si", 0.0327, 0.1664, 0.7963], ["O", 0.4915, 0.9806, 0.7666], ["O", 0.369, 0.9259, 0.8177], ["Ga", 0.4796, 0.5685, 0.8965], ["O", 0.7147, 0.3967, 0.7326], ["O", 0.837, 0.2929, 0.7628], ["O", 0.1351, 0.8331, 0.962], ["O", 0.431, 0.9338, 0.6223], ["Ga", 0.8025, 0.2173, 0.7976], ["O", 0.4681, 0.9992, 0.9596], ["Ga", 0.5172, 0.0605, 0.8481], ["O", 0.8308, 0.1615, 0.6225], ["O", 0.7684, 0.6866, 0.7763], ["O", 0.8828, 0.7796, 0.6626], ["O", 0.6814, 0.0681, 0.8745], ["Ga", 0.9105, 0.7158, 0.754], ["Si", 0.3213, 0.9267, 0.6451], ["O", 0.909, 0.385, 0.8181], ["O", 0.0099, 0.9091, 0.7376], ["O", 0.7822, 0.8757, 0.7094], ["O", 0.3192, 0.4668, 0.9136], ["Si", 0.3429, 0.9051, 0.7837], ["Ga", 0.0956, 0.6111, 0.695], ["Ga", 0.9973, 0.0129, 0.8967], ["Ga", 0.0366, 0.9247, 0.6443], ["Ga", 0.7417, 0.3584, 0.8362], ["O", 0.8428, 0.2803, 0.6702], ["O", 0.1402, 0.1471, 0.8158], ["O", 0.2293, 0.7301, 0.7197], ["Ga", 0.1607, 0.4827, 0.6428], ["O", 0.8042, 0.6867, 0.8616], ["O", 0.5021, 0.6804, 0.6742], ["O", 0.1047, 0.3344, 0.7869], ["O", 0.3741, 0.6911, 0.9628], ["O", 0.2868, 0.236, 0.8639], ["Ga", 0.0179, 0.6571, 0.9421], ["O", 0.6817, 0.8431, 0.965], ["O", 0.0037, 0.2061, 0.7199], ["O", 0.5839, 0.7263, 0.8712], ["O", 0.2759, 0.7399, 0.7773], ["O", 0.5612, 0.5485, 0.7188], ["O", 0.3164, 0.0178, 0.9193], ["Ga", 0.372, 0.8292, 0.9398], ["Ga", 0.231, 0.8734, 0.8941], ["Ga", 0.9341, 0.8496, 0.6998], ["O", 0.3317, 0.6335, 0.6286], ["O", 0.8589, 0.6273, 0.6219], ["O", 0.9748, 0.4546, 0.7199], ["Ga", 0.97, 0.3171, 0.6966], ["O", 0.9937, 0.4392, 0.6251], ["Si", 0.1411, 0.1976, 0.8484], ["O", 0.5137, 0.2231, 0.859], ["O", 0.3194, 0.1778, 0.9596], ["O", 0.7181, 0.3256, 0.6246], ["O", 0.5137, 0.4648, 0.7793], ["Ga", 0.2778, 0.1278, 0.6847], ["O", 0.53, 0.4762, 0.8674], ["O", 0.1367, 0.4726, 0.68], ["O", 0.0338, 0.1013, 0.7651], ["O", 0.7886, 0.3497, 0.872], ["O", 0.9064, 0.2659, 0.9091], ["O", 0.2792, 0.2547, 0.7422], ["O", 0.2966, 0.0424, 0.7164], ["Si", 0.8538, 0.6193, 0.6554], ["Si", 0.6477, 0.6387, 0.8536], ["Si", 0.863, 0.4307, 0.7468], ["O", 0.1203, 0.3299, 0.8475], ["Ga", 0.2008, 0.0551, 0.7485], ["O", 0.1503, 0.3326, 0.9587], ["Ga", 0.487, 0.1734, 0.9352], ["O", 0.8542, 0.1564, 0.9623], ["O", 0.9889, 0.6148, 0.6671], ["O", 0.203, 0.7328, 0.9202], ["Ga", 0.8852, 0.0199, 0.7378], ["Si", 0.3326, 0.3336, 0.6395], ["O", 0.2309, 0.6129, 0.8304], ["O", 0.1367, 0.1361, 0.9199], ["O", 0.374, 0.0679, 0.6628], ["O", 0.6343, 0.6325, 0.9199], ["Ga", 0.6464, 0.903, 0.8922], ["Ga", 0.9379, 0.6991, 0.8848], ["Si", 0.4436, 0.2985, 0.8754], ["Ga", 0.5929, 0.7267, 0.7082], ["Si", 0.7578, 0.2267, 0.8939], ["Ga", 0.3485, 0.9129, 0.703], ["O", 0.2855, 0.4915, 0.7417], ["O", 0.2437, 0.9667, 0.7747], ["O", 0.7307, 0.0156, 0.7505], ["O", 0.6258, 0.3427, 0.9585], ["Ga", 0.1596, 0.9997, 0.9418], ["O", 0.1951, 0.345, 0.627], ["Ga", 0.9854, 0.3254, 0.9434], ["Si", 0.5711, 0.9487, 0.7418], ["O", 0.4661, 0.4965, 0.6303]]}, "structure_after_r2scan": {"lattice_angstrom": [[9.567, 5.524, 0.0], [-9.567, 5.524, 0.0], [0.0, 0.0, 47.812]], "sites_fractional": [["Ga", 0.9983, 0.495, 0.5865], ["Ga", 0.1672, 0.8409, 0.588], ["Ga", 0.9991, 0.0006, 0.5853], ["Ga", 0.1663, 0.3291, 0.5864], ["Ga", 0.3384, 0.6694, 0.5877], ["Ga", 0.3356, 0.1724, 0.5853], ["Ga", 0.5032, 0.5005, 0.5867], ["Ga", 0.6652, 0.8293, 0.5869], ["Ga", 0.4959, 0.9963, 0.5868], ["Ga", 0.6743, 0.3307, 0.5881], ["Ga", 0.8368, 0.6616, 0.5866], ["Ga", 0.8316, 0.1599, 0.5856], ["N", 0.1685, 0.6691, 0.5766], ["N", 0.3323, 0.0036, 0.5732], ["N", 0.1679, 0.1682, 0.5721], ["N", 0.3353, 0.5002, 0.5742], ["N", 0.4995, 0.8314, 0.5731], ["N", 0.5098, 0.338, 0.5741], ["N", 0.6697, 0.6635, 0.5739], ["N", 0.8287, 0.9936, 0.5727], ["N", 0.6627, 0.1605, 0.5732], ["N", 0.8365, 0.4962, 0.5725], ["N", 0.0004, 0.832, 0.5734], ["N", 0.0027, 0.3309, 0.5728], ["Ga", 0.1669, 0.6673, 0.5335], ["Ga", 0.3333, 0.0005, 0.5326], ["Ga", 0.1668, 0.1672, 0.5319], ["Ga", 0.3335, 0.5, 0.5328], ["Ga", 0.5002, 0.8335, 0.5325], ["Ga", 0.5024, 0.3345, 0.5328], ["Ga", 0.6674, 0.6663, 0.5327], ["Ga", 0.8323, 0.999, 0.5323], ["Ga", 0.6656, 0.1659, 0.5327], ["Ga", 0.8333, 0.4991, 0.5323], ["Ga", 0.0002, 0.8331, 0.5326], ["Ga", 0.0005, 0.3328, 0.5323], ["N", 0.0, 0.5, 0.5191], ["N", 0.1667, 0.8333, 0.5191], ["N", 0.0, 0.0, 0.5191], ["N", 0.1667, 0.3333, 0.5191], ["N", 0.3333, 0.6667, 0.5191], ["N", 0.3333, 0.1667, 0.5191], ["N", 0.5, 0.5, 0.5191], ["N", 0.6667, 0.8333, 0.5191], ["N", 0.5, 0.0, 0.5191], ["N", 0.6667, 0.3333, 0.5191], ["N", 0.8333, 0.6667, 0.5191], ["N", 0.8333, 0.1667, 0.5191], ["Ga", 0.0, 0.5, 0.4782], ["Ga", 0.1667, 0.8333, 0.4782], ["Ga", 0.0, 0.0, 0.4782], ["Ga", 0.1667, 0.3333, 0.4782], ["Ga", 0.3333, 0.6667, 0.4782], ["Ga", 0.3333, 0.1667, 0.4782], ["Ga", 0.5, 0.5, 0.4782], ["Ga", 0.6667, 0.8333, 0.4782], ["Ga", 0.5, 0.0, 0.4782], ["Ga", 0.6667, 0.3333, 0.4782], ["Ga", 0.8333, 0.6667, 0.4782], ["Ga", 0.8333, 0.1667, 0.4782], ["N", 0.1667, 0.6667, 0.4648], ["N", 0.3333, 1.0, 0.4648], ["N", 0.1667, 0.1667, 0.4648], ["N", 0.3333, 0.5, 0.4648], ["N", 0.5, 0.8333, 0.4648], ["N", 0.5, 0.3333, 0.4648], ["N", 0.6667, 0.6667, 0.4648], ["N", 0.8333, 1.0, 0.4648], ["N", 0.6667, 0.1667, 0.4648], ["N", 0.8333, 0.5, 0.4648], ["N", 0.0, 0.8333, 0.4648], ["N", 1.0, 0.3333, 0.4648], ["Ga", 0.1667, 0.6667, 0.4239], ["Ga", 0.3333, 1.0, 0.4239], ["Ga", 0.1667, 0.1667, 0.4239], ["Ga", 0.3333, 0.5, 0.4239], ["Ga", 0.5, 0.8333, 0.4239], ["Ga", 0.5, 0.3333, 0.4239], ["Ga", 0.6667, 0.6667, 0.4239], ["Ga", 0.8333, 1.0, 0.4239], ["Ga", 0.6667, 0.1667, 0.4239], ["Ga", 0.8333, 0.5, 0.4239], ["Ga", 0.0, 0.8333, 0.4239], ["Ga", 1.0, 0.3333, 0.4239], ["N", 0.0, 0.5, 0.4105], ["N", 0.1667, 0.8333, 0.4105], ["N", 0.0, 0.0, 0.4105], ["N", 0.1667, 0.3333, 0.4105], ["N", 0.3333, 0.6667, 0.4105], ["N", 0.3333, 0.1667, 0.4105], ["N", 0.5, 0.5, 0.4105], ["N", 0.6667, 0.8333, 0.4105], ["N", 0.5, 0.0, 0.4105], ["N", 0.6667, 0.3333, 0.4105], ["N", 0.8333, 0.6667, 0.4105], ["N", 0.8333, 0.1667, 0.4105], ["Ga", 0.0, 0.5, 0.3696], ["Ga", 0.1667, 0.8333, 0.3696], ["Ga", 0.0, 0.0, 0.3696], ["Ga", 0.1667, 0.3333, 0.3696], ["Ga", 0.3333, 0.6667, 0.3696], ["Ga", 0.3333, 0.1667, 0.3696], ["Ga", 0.5, 0.5, 0.3696], ["Ga", 0.6667, 0.8333, 0.3696], ["Ga", 0.5, 0.0, 0.3696], ["Ga", 0.6667, 0.3333, 0.3696], ["Ga", 0.8333, 0.6667, 0.3696], ["Ga", 0.8333, 0.1667, 0.3696], ["N", 0.1667, 0.6667, 0.3562], ["N", 0.3333, 1.0, 0.3562], ["N", 0.1667, 0.1667, 0.3562], ["N", 0.3333, 0.5, 0.3562], ["N", 0.5, 0.8333, 0.3562], ["N", 0.5, 0.3333, 0.3562], ["N", 0.6667, 0.6667, 0.3562], ["N", 0.8333, 1.0, 0.3562], ["N", 0.6667, 0.1667, 0.3562], ["N", 0.8333, 0.5, 0.3562], ["N", 0.0, 0.8333, 0.3562], ["N", 1.0, 0.3333, 0.3562], ["H", 0.3333, 1.0, 0.3348], ["H", 0.1667, 0.1667, 0.3348], ["H", 0.3333, 0.5, 0.3348], ["H", 0.5, 0.8333, 0.3348], ["H", 0.6667, 0.6667, 0.3348], ["H", 0.6667, 0.1667, 0.3348], ["H", 0.8333, 0.5, 0.3348], ["H", 0.0, 0.8333, 0.3348], ["H", 1.0, 0.3333, 0.3348], ["Ga", 0.9985, 0.4998, 0.9994], ["Ga", 0.1632, 0.8366, 0.9999], ["Ga", 0.0001, 0.9989, 0.001], ["Ga", 0.1637, 0.3344, 0.9984], ["Ga", 0.3361, 0.6687, 0.0008], ["Ga", 0.3318, 0.1721, 0.9986], ["Ga", 0.4998, 0.5016, 0.0023], ["Ga", 0.6677, 0.8353, 0.0034], ["Ga", 0.4959, 0.0005, 0.9982], ["Ga", 0.6623, 0.3351, 0.9974], ["Ga", 0.8345, 0.6671, 0.0003], ["Ga", 0.8327, 0.1663, 0.0009], ["N", 0.1666, 0.669, 0.0123], ["N", 0.3308, 0.0039, 0.0126], ["N", 0.1656, 0.1697, 0.0129], ["N", 0.3299, 0.4991, 0.0135], ["N", 0.5006, 0.8386, 0.0142], ["N", 0.4982, 0.333, 0.0136], ["N", 0.6687, 0.668, 0.0148], ["N", 0.8353, 0.0027, 0.0146], ["N", 0.6642, 0.1684, 0.0114], ["N", 0.8307, 0.4959, 0.0131], ["N", 0.9978, 0.8327, 0.0146], ["N", 0.9993, 0.3349, 0.0132], ["Ga", 0.1664, 0.6671, 0.0537], ["Ga", 0.333, 0.0009, 0.0535], ["Ga", 0.1672, 0.1676, 0.0538], ["Ga", 0.3323, 0.4994, 0.0542], ["Ga", 0.4998, 0.8347, 0.0545], ["Ga", 0.4999, 0.3325, 0.0541], ["Ga", 0.6677, 0.6667, 0.0549], ["Ga", 0.8343, 0.0007, 0.0549], ["Ga", 0.6657, 0.1671, 0.0532], ["Ga", 0.8325, 0.4987, 0.0538], ["Ga", 0.9995, 0.833, 0.0546], ["Ga", 0.0005, 0.3339, 0.054], ["N", 0.0, 0.5, 0.0677], ["N", 0.1667, 0.8333, 0.0677], ["N", 0.0, 0.0, 0.0677], ["N", 0.1667, 0.3333, 0.0677], ["N", 0.3333, 0.6667, 0.0677], ["N", 0.3333, 0.1667, 0.0677], ["N", 0.5, 0.5, 0.0677], ["N", 0.6667, 0.8333, 0.0677], ["N", 0.5, 0.0, 0.0677], ["N", 0.6667, 0.3333, 0.0677], ["N", 0.8333, 0.6667, 0.0677], ["N", 0.8333, 0.1667, 0.0677], ["Ga", 0.0, 0.5, 0.1086], ["Ga", 0.1667, 0.8333, 0.1086], ["Ga", 0.0, 0.0, 0.1086], ["Ga", 0.1667, 0.3333, 0.1086], ["Ga", 0.3333, 0.6667, 0.1086], ["Ga", 0.3333, 0.1667, 0.1086], ["Ga", 0.5, 0.5, 0.1086], ["Ga", 0.6667, 0.8333, 0.1086], ["Ga", 0.5, 0.0, 0.1086], ["Ga", 0.6667, 0.3333, 0.1086], ["Ga", 0.8333, 0.6667, 0.1086], ["Ga", 0.8333, 0.1667, 0.1086], ["N", 0.1667, 0.6667, 0.122], ["N", 0.3333, 1.0, 0.122], ["N", 0.1667, 0.1667, 0.122], ["N", 0.3333, 0.5, 0.122], ["N", 0.5, 0.8333, 0.122], ["N", 0.5, 0.3333, 0.122], ["N", 0.6667, 0.6667, 0.122], ["N", 0.8333, 1.0, 0.122], ["N", 0.6667, 0.1667, 0.122], ["N", 0.8333, 0.5, 0.122], ["N", 0.0, 0.8333, 0.122], ["N", 1.0, 0.3333, 0.122], ["Ga", 0.1667, 0.6667, 0.163], ["Ga", 0.3333, 1.0, 0.163], ["Ga", 0.1667, 0.1667, 0.163], ["Ga", 0.3333, 0.5, 0.163], ["Ga", 0.5, 0.8333, 0.163], ["Ga", 0.5, 0.3333, 0.163], ["Ga", 0.6667, 0.6667, 0.163], ["Ga", 0.8333, 1.0, 0.163], ["Ga", 0.6667, 0.1667, 0.163], ["Ga", 0.8333, 0.5, 0.163], ["Ga", 0.0, 0.8333, 0.163], ["Ga", 1.0, 0.3333, 0.163], ["N", 0.0, 0.5, 0.1764], ["N", 0.1667, 0.8333, 0.1764], ["N", 0.0, 0.0, 0.1764], ["N", 0.1667, 0.3333, 0.1764], ["N", 0.3333, 0.6667, 0.1764], ["N", 0.3333, 0.1667, 0.1764], ["N", 0.5, 0.5, 0.1764], ["N", 0.6667, 0.8333, 0.1764], ["N", 0.5, 0.0, 0.1764], ["N", 0.6667, 0.3333, 0.1764], ["N", 0.8333, 0.6667, 0.1764], ["N", 0.8333, 0.1667, 0.1764], ["Ga", 0.0, 0.5, 0.2173], ["Ga", 0.1667, 0.8333, 0.2173], ["Ga", 0.0, 0.0, 0.2173], ["Ga", 0.1667, 0.3333, 0.2173], ["Ga", 0.3333, 0.6667, 0.2173], ["Ga", 0.3333, 0.1667, 0.2173], ["Ga", 0.5, 0.5, 0.2173], ["Ga", 0.6667, 0.8333, 0.2173], ["Ga", 0.5, 0.0, 0.2173], ["Ga", 0.6667, 0.3333, 0.2173], ["Ga", 0.8333, 0.6667, 0.2173], ["Ga", 0.8333, 0.1667, 0.2173], ["N", 0.1667, 0.6667, 0.2307], ["N", 0.3333, 1.0, 0.2307], ["N", 0.1667, 0.1667, 0.2307], ["N", 0.3333, 0.5, 0.2307], ["N", 0.5, 0.8333, 0.2307], ["N", 0.5, 0.3333, 0.2307], ["N", 0.6667, 0.6667, 0.2307], ["N", 0.8333, 1.0, 0.2307], ["N", 0.6667, 0.1667, 0.2307], ["N", 0.8333, 0.5, 0.2307], ["N", 0.0, 0.8333, 0.2307], ["N", 1.0, 0.3333, 0.2307], ["H", 0.3333, 1.0, 0.252], ["H", 0.1667, 0.1667, 0.252], ["H", 0.3333, 0.5, 0.252], ["H", 0.5, 0.8333, 0.252], ["H", 0.6667, 0.6667, 0.252], ["H", 0.6667, 0.1667, 0.252], ["H", 0.8333, 0.5, 0.252], ["H", 0.0, 0.8333, 0.252], ["H", 1.0, 0.3333, 0.252], ["O", 0.8205, 0.964, 0.9104], ["O", 0.7185, 0.5167, 0.6708], ["O", 0.327, 0.3114, 0.6725], ["O", 0.5448, 0.9982, 0.7109], ["Ga", 0.1518, 0.3179, 0.7486], ["O", 0.6312, 0.6544, 0.8212], ["Si", 0.841, 0.3025, 0.6372], ["O", 0.0061, 0.4937, 0.96], ["O", 0.0213, 0.0661, 0.8606], ["O", 0.6193, 0.7789, 0.6233], ["Ga", 0.1026, 0.4465, 0.8237], ["O", 0.4612, 0.3094, 0.9087], ["O", 0.4047, 0.9046, 0.8694], ["O", 0.8782, 0.682, 0.7169], ["Ga", 0.2691, 0.7824, 0.8424], ["Si", 0.4964, 0.666, 0.642], ["Ga", 0.7132, 0.5198, 0.7087], ["O", 0.5157, 0.785, 0.7375], ["Ga", 0.677, 0.5206, 0.945], ["O", 0.1782, 0.8911, 0.6274], ["O", 0.8435, 0.6398, 0.9628], ["O", 0.518, 0.522, 0.9644], ["Ga", 0.4426, 0.4534, 0.7474], ["O", 0.8835, 0.1102, 0.8052], ["O", 0.0391, 0.8842, 0.907], ["Ga", 0.317, 0.6784, 0.7476], ["O", 0.3469, 0.2265, 0.6217], ["Ga", 0.2787, 0.312, 0.9343], ["O", 0.91, 0.5897, 0.912], ["O", 0.7166, 0.4786, 0.8151], ["O", 0.66, 0.18, 0.8193], ["O", 0.9632, 0.5863, 0.7638], ["Ga", 0.5357, 0.6856, 0.9466], ["O", 0.1007, 0.0112, 0.6808], ["O", 0.2881, 0.819, 0.6699], ["O", 0.13, 0.7874, 0.8651], ["O", 0.6385, 0.1824, 0.9155], ["Si", 0.6718, 0.5732, 0.797], ["O", 0.5175, 0.8091, 0.9187], ["O", 0.0028, 0.0265, 0.622], ["O", 0.994, 0.9864, 0.9625], ["Ga", 0.8392, 0.9904, 0.9486], ["Si", 0.0396, 0.1681, 0.7951], ["O", 0.4988, 0.9918, 0.766], ["O", 0.386, 0.9348, 0.8183], ["Ga", 0.4925, 0.564, 0.8962], ["O", 0.727, 0.4054, 0.7332], ["O", 0.8563, 0.3039, 0.7619], ["O", 0.1354, 0.8359, 0.9616], ["O", 0.4385, 0.9414, 0.6227], ["Ga", 0.8133, 0.2233, 0.7966], ["O", 0.4694, 0.0004, 0.9598], ["Ga", 0.5326, 0.065, 0.8474], ["O", 0.8363, 0.1688, 0.623], ["O", 0.7877, 0.6976, 0.7774], ["O", 0.8921, 0.7892, 0.6648], ["O", 0.6901, 0.0722, 0.8736], ["Ga", 0.9302, 0.7265, 0.7551], ["Si", 0.3278, 0.9344, 0.6451], ["O", 0.9202, 0.39, 0.8176], ["O", 0.0435, 0.9083, 0.7381], ["O", 0.8003, 0.8908, 0.7116], ["O", 0.338, 0.4799, 0.9163], ["Si", 0.3552, 0.9185, 0.7844], ["Ga", 0.1134, 0.6298, 0.6945], ["Ga", 0.0003, 0.0242, 0.8962], ["Ga", 0.0425, 0.9317, 0.6456], ["Ga", 0.7554, 0.3647, 0.8356], ["O", 0.8517, 0.2922, 0.6703], ["O", 0.1479, 0.1494, 0.8145], ["O", 0.2436, 0.7458, 0.7201], ["Ga", 0.1674, 0.4928, 0.6425], ["O", 0.8177, 0.6952, 0.8618], ["O", 0.5155, 0.692, 0.6747], ["O", 0.1144, 0.3376, 0.7864], ["O", 0.3798, 0.6911, 0.9634], ["O", 0.2972, 0.2444, 0.8631], ["Ga", 0.0266, 0.6615, 0.9415], ["O", 0.6847, 0.8417, 0.9649], ["O", 0.0159, 0.2238, 0.7192], ["O", 0.5937, 0.7275, 0.8718], ["O", 0.2853, 0.753, 0.7777], ["O", 0.5729, 0.561, 0.7196], ["O", 0.3204, 0.0292, 0.9182], ["Ga", 0.3837, 0.8306, 0.9405], ["Ga", 0.2576, 0.8828, 0.894], ["Ga", 0.9519, 0.8611, 0.7023], ["O", 0.3398, 0.6423, 0.6289], ["O", 0.8659, 0.6407, 0.6229], ["O", 0.9894, 0.4725, 0.7195], ["Ga", 0.9829, 0.3363, 0.6962], ["O", 0.9993, 0.4473, 0.6252], ["Si", 0.1515, 0.2018, 0.8471], ["O", 0.5161, 0.2177, 0.8586], ["O", 0.3193, 0.1824, 0.9592], ["O", 0.7227, 0.3319, 0.6248], ["O", 0.5294, 0.4759, 0.7795], ["Ga", 0.2906, 0.1399, 0.685], ["O", 0.5435, 0.4797, 0.8665], ["O", 0.1505, 0.4873, 0.6798], ["O", 0.0366, 0.1046, 0.7632], ["O", 0.7914, 0.3512, 0.8718], ["O", 0.9113, 0.2688, 0.909], ["O", 0.2907, 0.2656, 0.7431], ["O", 0.3184, 0.0613, 0.7167], ["Si", 0.8629, 0.6301, 0.6564], ["Si", 0.6614, 0.6453, 0.8534], ["Si", 0.8773, 0.4418, 0.7467], ["O", 0.1313, 0.3347, 0.8464], ["Ga", 0.2183, 0.0649, 0.7488], ["O", 0.1522, 0.3379, 0.9593], ["Ga", 0.4919, 0.1779, 0.934], ["O", 0.8567, 0.1582, 0.9624], ["O", 0.0002, 0.627, 0.6673], ["O", 0.2187, 0.743, 0.9204], ["Ga", 0.8901, 0.0461, 0.7367], ["Si", 0.3371, 0.3413, 0.6397], ["O", 0.2359, 0.6193, 0.8305], ["O", 0.1385, 0.1469, 0.9196], ["O", 0.3831, 0.0758, 0.663], ["O", 0.6425, 0.6325, 0.9206], ["Ga", 0.6482, 0.9043, 0.8914], ["Ga", 0.9565, 0.7177, 0.8848], ["Si", 0.4534, 0.3006, 0.8745], ["Ga", 0.6075, 0.7394, 0.7089], ["Si", 0.7629, 0.2282, 0.8936], ["Ga", 0.362, 0.9277, 0.7027], ["O", 0.2983, 0.5048, 0.7429], ["O", 0.2627, 0.9895, 0.7773], ["O", 0.737, 0.0327, 0.7513], ["O", 0.6264, 0.3395, 0.9586], ["Ga", 0.1576, 0.0015, 0.94], ["O", 0.1994, 0.3524, 0.6273], ["Ga", 0.9869, 0.3275, 0.9434], ["Si", 0.5791, 0.961, 0.7414], ["O", 0.4712, 0.5039, 0.6307]]}, "definitions": "The barrier for holes is the channel's valence edge less the insulator's, and that for electrons is the insulator's conduction edge less the channel's. By our own rule, the glass's valence edge passes over one filled level for every 20 anions, which in oxides usually puts it 0.2 to 0.7 eV under the highest, and with nitrogen can put it further. Its conduction edge passes over up to as many empty levels that are spread over fewer than ten atoms.", "run_times": ["r²SCAN and HSE06 on the channel's crystal (4 atoms): 11 s on 16 vCPUs (Intel Xeon).", "melt, quench and vibrations of the glass with PET-MAD, 6 runs (122 atoms): 1,129 to 1,487 s each on 4 vCPUs (Intel Xeon).", "r²SCAN relaxation of the glass in the DFT code, 6 runs (122 atoms): 143 to 1,063 s each on 16 vCPUs (AMD EPYC, Intel Xeon).", "levels of the glass in the DFT code, once with HSE06 and twice with dielectric-dependent PBE0, 6 runs (122 atoms): 358 to 1,308 s each on 16 vCPUs (AMD EPYC, Intel Xeon).", "melt and quench of the insulator on the channel with PET-MAD, 10 runs (304 atoms): 1,395 to 2,077 s each on 16 vCPUs (AMD EPYC).", "r²SCAN relaxation of the stack in the DFT code, 10 runs (394 atoms): 307 to 1,203 s each on 16 vCPUs (AMD EPYC, Intel Xeon)."]}